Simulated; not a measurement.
{"formula": "AgCuF3", "space_group": "C2/c", "property": "magnetic ground state among collinear orders", "method": {"name": "r²SCAN+U (U = 3 eV on Cu)", "program": "dft", "known_error": "It can choose the wrong order, or give one to a crystal that really has none, and on three antiferromagnets of divalent Cu in our tests, r²SCAN with a U made the strongest coupling 1.3 to 1.9 times the measured one. Its competing phases and elements may have used any of our builds. Put on one zero, their energies agreed within 0.13 meV per atom in nine of ten, but about one magnetic run in fifty ended in another state."}, "notes": ["The moments are spins alone, and a site's is that within a sphere whose radius is about 0.4 of its atom's shortest bond.", "A label such as F2 counts that element's sites, in the structure's order.", "In our tests on five chlorides and bromides, the gap in r²SCAN with a U was up to 1.5 eV too narrow. We have tested no fluoride, whose gap may be several eV too narrow.", "Where Cu is beyond divalent, the gap and the moments can be false: r²SCAN with a U gave both to LaCuO₃, whose films are paramagnetic metals (Wang et al., arXiv:2504.07369, 2025).", "With a U, an order of the d orbitals can distort a crystal far more than it really does."], "caution": "Some of these results are doubtful; see the notes after them.", "structure": {"cell": {"a": 9.427, "b": 5.764, "c": 5.698, "beta": 126.79}, "sites": [["Ag", "4e", 0, 0.2437, 0.25], ["Cu", "4c", 0.25, 0.25, 0], ["F", "4e", 0, 0.6538, 0.25], ["F", "8f", 0.1991, 0.0227, 0.1784]], "relaxed_in": "r²SCAN+U (U = 3 eV on Cu)", "starting_structure": "a calculated one from the Alexandria database"}, "values": {"magnetic_order": "antiferromagnetic", "kind_of_order_is_decided_in_this_method": true, "net_moment_μB_per_formula_unit": 0.0, "site_moments_μB": {"Cu": [0.79, -0.79], "F2": [0.05, -0.05]}, "list_of_orders": [{"order": "the ground state's order (spins opposed in all of the Cu–Cu pairs at 3.79 Å, none at 4.05 Å and all at 5.53 Å)", "energy_meV_per_magnetic_atom": -14.4}, {"order": "spins opposed in all of the Cu–Cu pairs at 3.79 Å, half at 4.05 Å and half at 5.53 Å", "energy_meV_per_magnetic_atom": -11.6}, {"order": "spins opposed in all of the Cu–Cu pairs at 3.79 Å, all at 4.05 Å and none at 5.53 Å", "energy_meV_per_magnetic_atom": -8.7}, {"order": "spins opposed in half of the Cu–Cu pairs at 3.79 Å, half at 4.05 Å and none at 5.53 Å", "energy_meV_per_magnetic_atom": -5.6}, {"order": "parallel spins", "energy_meV_per_magnetic_atom": 0}]}, "ground_state": {"method": "r²SCAN+U", "program": "dft", "energy_above_hull_meV_per_atom": 1}, "notes_on_the_results": {"notes": ["By their coarse meshes of k-points, the list's energies can be several meV off.", "The crystal's relaxation began in space group Imma with 10 atoms in the primitive cell, and didn't keep that symmetry.", "Spins are opposed in all of the Cu–Cu pairs at 3.77 Å and in none at 4.05 Å. The spins form alternating (100) layers, 3.8 Å apart. The pairs that F bridges at over 140° are Cu–F–Cu at 3.77 Å (147°), all opposed; and Cu–F–Cu at 4.05 Å (158°), all parallel.", "This is the lowest state found from nine collinear starts. The list's distances and energies, per Cu, are from rougher runs with fewer k-points, on the structure relaxed from parallel spins. With the two compared states relaxed and with the full k-points, this state lies 15.1 meV per Cu below parallel spins. The list leaves out further states, from −5.2 up.", "The electrons with a U may settle in several states, and this is the lowest that a search found in this cell. The orbitals with a U have less symmetry than the starting structure, and the atoms were free to follow. A run that starts from free atoms' orbitals, with high parallel spins, ends instead in a metal. That lies 54 meV per atom above the lowest state that a search of the orbitals finds, with both on a starting guess that a learned potential had relaxed and DFT hadn't."]}}